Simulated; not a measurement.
{"formula": "Pd5Pt4Ag", "space_group": "P4/mmm", "property": "relaxed structure and formation energy", "method": {"name": "r²SCAN", "program": "dft", "known_error": "On alloys and other crystals with few anions or none in our tests, it missed measured formation enthalpies by 0.05 eV per atom and volumes by 1.5% on average. Its competing phases and elements may have used any of our builds. Put on one zero, their energies agreed within 0.13 meV per atom in nine of ten, but about one magnetic run in fifty ended in another state."}, "notes": ["A learned potential took the relaxation's first steps, and DFT finished it. No distortion of lower symmetry was looked for, except any that an order of spins or orbitals brings, so the crystal may be unstable against one.", "The values with spin–orbit coupling rest on a further run, with no atom moved and the spins started along c. All the others leave it out.", "The hull is built from a list of measured and predicted phases of these elements, in the same method. Most of those were relaxed by a learned potential and then loosely by DFT, which in a few left the potential's cell as it was.", "In our tests the cohesive energies of 22 transition metals missed by 0.4 eV per atom on average, and a compound carries its elements' errors in proportion.", "The states at the Fermi level are averaged over about 0.1 eV.", "A label such as Pd1 counts that element's sites, in the structure's order.", "The formation energy is relative to fcc Pd (ferromagnetic in r²SCAN, unlike the real metal; the moments lower that metal by about 10 meV per Pd atom), fcc Pt and fcc Ag.", "Our list of phases has no other structure of this formula, so none was compared."], "caution": "Some of these results are doubtful; see the notes after them.", "values": {"formation_energy_eV_per_atom": -0.034, "energy_above_hull_meV_per_atom": 16, "cohesive_energy_eV_per_atom": 4.64, "band_gap_eV": 0.0, "states_at_fermi_level_per_eV_per_atom": 1.33, "unenhanced_sommerfeld_coefficient_mJ_per_K2_per_mol_of_atoms": 3.15, "density_g_per_cm3": 15.46, "volume_Å3_per_atom": 15.26, "magnetic_order": "ferromagnetic", "kind_of_order_is_decided_in_this_method": false, "net_moment_μB_per_formula_unit": 2.32, "formation_energy_with_spin_orbit_eV_per_atom": -0.042, "band_gap_with_spin_orbit_eV": 0.0, "dimensions_of_bonding": 3, "is_polar": false, "nearest_neighbours_Å": {"Ag–Ag": 2.77, "Pd–Pd": 2.77, "Pd–Pt": 2.77}, "neighbours": {"Pd1": "4 Pd at 2.77 Å and 8 Pt at 2.78 Å [cuboctahedron]", "Pd2": "8 Pt at 2.77 Å and 4 Pd at 2.77 Å [cuboctahedron]", "Pd3": "4 Pd at 2.77 Å, 4 Pt at 2.78 Å and 4 Ag at 2.85 Å [cuboctahedron]", "Pt1": "8 Pd (4 at 2.77 and 4 at 2.78 Å) and 4 Pt at 2.77 Å [cuboctahedron]", "Pt2": "8 Pd (4 at 2.77 and 4 at 2.78 Å) and 4 Pt at 2.77 Å [cuboctahedron]", "Ag": "4 Ag at 2.77 Å and 8 Pd at 2.85 Å [cuboctahedron]"}, "lowest_mixture_of_other_formulas": [{"formula": "PdPt", "space_group": "R-3m", "share_of_atoms": 0.6, "formation_energy_eV_per_atom": -0.04, "structure_is_from": "the Materials Project"}, {"formula": "Pd2PtAg", "space_group": "Cmmm", "share_of_atoms": 0.4, "formation_energy_eV_per_atom": -0.066, "structure_is_from": "OQMD"}], "energy_above_that_mixture_meV_per_atom": 16}, "structure": {"cell": {"a": 2.773, "c": 19.843}, "sites": [["Pd", "1a", 0, 0, 0], ["Pd", "2g", 0, 0, 0.1979], ["Pd", "2g", 0, 0, 0.3957], ["Pt", "2h", 0.5, 0.5, 0.0992], ["Pt", "2h", 0.5, 0.5, 0.2965], ["Ag", "1d", 0.5, 0.5, 0.5]], "relaxed_in": "r²SCAN", "before_relaxation": {"source": "a calculated one from the Alexandria database", "space_group": "P4/mmm", "cell": {"a": 2.797, "c": 19.997}, "sites": [["Pd", "1a", 0, 0, 0], ["Pd", "2g", 0, 0, 0.1974], ["Pd", "2g", 0, 0, 0.3952], ["Pt", "2h", 0.5, 0.5, 0.0989], ["Pt", "2h", 0.5, 0.5, 0.296], ["Ag", "1d", 0.5, 0.5, 0.5]]}}, "notes_on_the_results": {"notes": ["Another state ties with parallel spins, which are shown by convention.", "The magnetic order is undecided, since the lowest states are too close to rank with confidence. DFT often gives a metal weak moments that the real one lacks, so this one's may not be real.", "Its states at the Fermi level have no value with spin–orbit coupling, since the ground state and the further runs with it and without it don't all have the same net moment, which may or may not be the coupling's doing.", "The moments vanish in a run with spin–orbit coupling, so the magnetic order that is given may exist only without it."]}, "run_times": {"relaxation_and_ground_state": ["The learned potential PET-MAD, first guess at the structure, which DFT may not use (10 atoms): 10 s on 4 vCPUs (Intel Xeon).", "r²SCAN single point, 73 runs (10 atoms): from 13 s (288 k-points, light settings) to 98 s (288 k-points, spin-polarised, light settings) on 4 vCPUs (AMD EPYC), summing to 52 min.", "r²SCAN single point, 9 runs (spin-polarised): from 18 s to 58 s (both of those: 10 atoms, 676 k-points) on 16 vCPUs (AMD EPYC), summing to 4.3 min.", "r²SCAN relaxation, 4 runs (spin-polarised): from 17 s (10 atoms, 242 k-points, 5 steps) to 67 s (20 atoms, 338 k-points, 4 steps) on 16 vCPUs (AMD EPYC), summing to 2.5 min.", "r²SCAN single point (20 atoms, 169 k-points, spin-polarised, light settings): 2.4 min on 16 vCPUs (AMD EPYC).", "r²SCAN single point with band energies (10 atoms, 676 k-points, bands at 167 k-points, spin-polarised): 21 s on 16 vCPUs (AMD EPYC).", "r²SCAN single point with density of states (10 atoms, 162 k-points, 1,296-point k-mesh for the density of states, spin-polarised): 20 s on 16 vCPUs (AMD EPYC).", "r²SCAN+SOC single point with density of states, 2 runs (10 atoms, 162 k-points, 1,296-point k-mesh for the density of states): 50 to 57 s each on 16 vCPUs (AMD EPYC).", "r²SCAN+SOC single point with density of states (10 atoms, 162 k-points, 1,296-point k-mesh for the density of states): 15 min on 16 vCPUs (AMD EPYC).", "Together these used 11 vCPU-hours."]}}